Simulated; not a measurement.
{"formula": "FeCoNi3", "space_group": "Cmcm", "property": "electric field gradients and quadrupole couplings", "method": {"name": "r²SCAN", "program": "our DFT code", "known_error": "In our tests on 74 crystals, none a known magnet or with a U, 83 quadrupole couplings lay typically 10% from the measured ones, but small ones can be far off, and in four salts with nearly degenerate d orbitals Fe's Mössbauer splittings were mostly 1.6 to 3 times too large."}, "notes": ["The gradients are for atoms at rest. Vzz is the tensor's principal value of largest size. A coupling is the size of eQVzz/h, for the isotope's tabulated quadrupole moment Q (Stone, IAEA, INDC(NDS)-0833, 2021). A site's number counts its element's sites in the structure's order.", "The gradients are those of the magnetic state, whose order, uneven filling of the orbitals or slight distortion can give a site a gradient or an asymmetry that the structure's symmetry forbids. Where it makes a site's atoms differ, the largest is given. An NQR line leaves out the hyperfine field of that order, which would split it.", "The remaining notes are on the crystal's structure and ground state.", "r²SCAN puts the magnetic metals Cr, Fe and Co too low in energy beside many of their compounds, so one that has been made can seem unstable, most of all where that element is among its competing phases.", "r²SCAN can give a metal moments that are too large, or that the real one lacks, and can choose the wrong order."], "caution": "Some of these results are doubtful; see the notes after them.", "structure": {"cell": {"a": 3.563, "b": 17.365, "c": 3.497}, "sites": [["Fe", "4c", 0, 0.1496, 0.25], ["Co", "4c", 0, 0.9508, 0.25], ["Ni", "4c", 0, 0.3508, 0.25], ["Ni", "4c", 0, 0.5494, 0.25], ["Ni", "4c", 0, 0.7496, 0.25]], "relaxed_in": "r²SCAN", "starting_structure": "a calculated one from the Alexandria database"}, "values": {"sites": {"Fe": {"Vzz_1e21_V_per_m2": 1.38, "asymmetry": 0.67}, "Co": {"Vzz_1e21_V_per_m2": -1.55, "asymmetry": 0.58, "Vzz_axis": "along a", "isotope": "59Co", "quadrupole_coupling_size_MHz": 15.8, "highest_NQR_line_MHz": 3.26}, "Ni1": {"Vzz_1e21_V_per_m2": -0.9, "asymmetry": 0.14, "isotope": "61Ni", "quadrupole_coupling_size_MHz": 3.52, "highest_NQR_line_MHz": 1.76}, "Ni2": {"Vzz_1e21_V_per_m2": -0.92, "asymmetry": 0.51, "isotope": "61Ni", "quadrupole_coupling_size_MHz": 3.59, "highest_NQR_line_MHz": 1.87}, "Ni3": {"Vzz_1e21_V_per_m2": -1.73, "asymmetry": 0.06, "isotope": "61Ni", "quadrupole_coupling_size_MHz": 6.78, "highest_NQR_line_MHz": 3.39}}}, "ground_state": {"method": "r²SCAN", "program": "our DFT code", "energy_above_hull_meV_per_atom": 25, "magnetic_order": "ferromagnetic"}, "notes_on_the_results": {"notes": ["At Co, a coarser mesh of k-points changes the gradient by 7%.", "By Löwdin's projections, Co's d orbitals hold 7.75 electrons, and dxy + dx²−y² − (dxz + dyz)/2 − dz² is −0.05, with z along the axis of Vzz. These counts move charge from anions to cations, so they compare only between sites with like neighbours, and to about 0.03 electron. A positive imbalance makes Vzz more positive, but uneven p orbitals, which aren't counted, often outweigh it.", "The gradient at Ni1, Ni2 and Ni3 is less sure than the known error says. In our repeats of gradients over 0.3 × 10²¹ V/m² that passed our other checks, our DFT code's and VASP's sizes differed by over a quarter at 17 of 48 sites of Ni and 12 of 44 of Ir, against 4% of all others.", "At Fe, Ni1, Ni2 and Ni3, a coarser mesh of k-points may change the gradient by up to a quarter, or by 0.04 × 10²¹ V/m² where it is small."]}, "run_times": {"this_property": ["Our DFT code, r²SCAN single point with electric field gradients, 2 runs (10 atoms, spin-polarised): 92 s (1,800 k-points) and 3.5 min (3,750 k-points) on 16 vCPUs (AMD EPYC).", "Our DFT code, r²SCAN single point (10 atoms, 800 k-points, spin-polarised): 53 s on 16 vCPUs (AMD EPYC).", "Together these used 94 vCPU-minutes."]}}